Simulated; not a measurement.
{"material": "amorphous Nb₀.₇Hf₀.₃O₂.₃₅ on GaN", "family": "amorphous insulators on GaN and silicon carbide", "design": {"channel": "GaN", "host": "Nb", "guest": "Hf", "share": 0.3, "nitrogen": 0}, "what": "one periodic stack of amorphous Nb₀.₇Hf₀.₃O₂.₃₅ and GaN(0001), with two interfaces", "formula": "Ga120Hf9Nb22H18N120O82", "method": "Quenched from the melt with the learned potential PET-MAD, and partly relaxed in r²SCAN with the channel's inner planes held. The barriers use this stack's line-up, HSE06 edges for the channel, and dielectric-dependent PBE0 edges for the vibrating glass. The channel is two mirrored halves, whose backs are capped with hydrogen and face each other across a gap.", "check_against_measurements": {"summary": "Barriers for holes were compared with 18 photoemission values from three groups, mostly of simple oxides on GaN. A change of insulator within one group's values was 0.63 eV off, against 1.03 eV for predicting no change, but among the metal oxides alone it was hardly better than predicting no change. Barriers for electrons failed the same check (1.6 eV off, no better than no change), and oxynitrides, the interface's own dipole and the other properties are unchecked.", "properties": {"barrier for holes": {"bar": "missed, with an error in a change of 0.63 eV, where 0.5 was allowed and predicting no change gives 1.03", "least_change_taken_as_resolved": "0.65 eV"}}, "failed": {"barrier for electrons": "an error in a change of 1.63 eV, against a bar of 0.50 and 1.60 for predicting no change"}}, "known_limit": "Against 12 measured cases on GaN and SiC, ten of this method's conduction edges were within about 0.8 eV, as often high as low. MgO's was about 3 eV too low, and that of an oxide of Al and Ti 1.5 eV too high. So a change in the barrier for electrons between insulators was no better than predicting none.", "caveats": ["By our own rule, a cell is partly crystallised if its cations' strongest Bragg peak is over half a perfect crystal's. Glassy ones have 0.15 to 0.4 of it, and some lie between.", "The hybrid's gaps of these glasses can miss those of real films by about 2 eV either way. Silica's is 9.9 eV against a measured 8.9 (Afanas'ev and Stesmans, 2000), and MgO's barriers on GaN are 2.3 eV for holes and 0.1 for electrons, against a measured 1.2 and 2.8 (Supardan and colleagues, 2019)."], "quench_ps": 13.8, "partly_crystallised": false, "strongest_bragg_peak_of_the_cations": 0.297, "barriers_ev": {"electrons": 1.11, "holes": 1.271}, "r2scan_gap_at_one_k_point_ev": 2.372, "largest_force_left_ev_angstrom": 0.374, "structure_from_learned_potential": {"lattice_angstrom": [[9.567, 5.524, 0.0], [-9.567, 5.524, 0.0], [0.0, 0.0, 50.217]], "sites_fractional": [["Ga", 0.0029, 0.5042, 0.5586], ["Ga", 0.1697, 0.8367, 0.5569], ["Ga", 0.0022, 0.0079, 0.5593], ["Ga", 0.1688, 0.3374, 0.5576], ["Ga", 0.3373, 0.67, 0.5591], ["Ga", 0.3416, 0.1745, 0.5582], ["Ga", 0.4996, 0.5019, 0.5577], ["Ga", 0.6678, 0.839, 0.5594], ["Ga", 0.5013, 0.0057, 0.5582], ["Ga", 0.6713, 0.346, 0.5589], ["Ga", 0.8372, 0.6736, 0.5576], ["Ga", 0.8349, 0.1768, 0.5587], ["N", 0.1705, 0.6693, 0.5461], ["N", 0.3368, 0.0057, 0.5453], ["N", 0.1717, 0.1707, 0.5465], ["N", 0.3347, 0.5036, 0.5449], ["N", 0.5018, 0.8385, 0.5462], ["N", 0.504, 0.3388, 0.5449], ["N", 0.667, 0.6722, 0.5467], ["N", 0.8346, 0.0068, 0.5467], ["N", 0.6678, 0.1752, 0.5463], ["N", 0.8386, 0.5088, 0.5452], ["N", 0.0042, 0.8424, 0.5459], ["N", 0.0015, 0.3358, 0.5456], ["Ga", 0.1673, 0.6664, 0.5071], ["Ga", 0.3343, 0.0011, 0.5067], ["Ga", 0.1675, 0.167, 0.5072], ["Ga", 0.3335, 0.5005, 0.5067], ["Ga", 0.5001, 0.8337, 0.5073], ["Ga", 0.5007, 0.3338, 0.5066], ["Ga", 0.6664, 0.6674, 0.5072], ["Ga", 0.8334, 0.0009, 0.5074], ["Ga", 0.6668, 0.168, 0.5072], ["Ga", 0.8339, 0.5008, 0.5068], ["Ga", 0.0006, 0.8349, 0.5069], ["Ga", 1.0, 0.3334, 0.5069], ["N", 0.0, 0.5, 0.4943], ["N", 0.1667, 0.8333, 0.4943], ["N", 0.0, 0.0, 0.4943], ["N", 0.1667, 0.3333, 0.4943], ["N", 0.3333, 0.6667, 0.4943], ["N", 0.3333, 0.1667, 0.4943], ["N", 0.5, 0.5, 0.4943], ["N", 0.6667, 0.8333, 0.4943], ["N", 0.5, 0.0, 0.4943], ["N", 0.6667, 0.3333, 0.4943], ["N", 0.8333, 0.6667, 0.4943], ["N", 0.8333, 0.1667, 0.4943], ["Ga", 0.0, 0.5, 0.4553], ["Ga", 0.1667, 0.8333, 0.4553], ["Ga", 0.0, 0.0, 0.4553], ["Ga", 0.1667, 0.3333, 0.4553], ["Ga", 0.3333, 0.6667, 0.4553], ["Ga", 0.3333, 0.1667, 0.4553], ["Ga", 0.5, 0.5, 0.4553], ["Ga", 0.6667, 0.8333, 0.4553], ["Ga", 0.5, 0.0, 0.4553], ["Ga", 0.6667, 0.3333, 0.4553], ["Ga", 0.8333, 0.6667, 0.4553], ["Ga", 0.8333, 0.1667, 0.4553], ["N", 0.1667, 0.6667, 0.4425], ["N", 0.3333, 1.0, 0.4425], ["N", 0.1667, 0.1667, 0.4425], ["N", 0.3333, 0.5, 0.4425], ["N", 0.5, 0.8333, 0.4425], ["N", 0.5, 0.3333, 0.4425], ["N", 0.6667, 0.6667, 0.4425], ["N", 0.8333, 1.0, 0.4425], ["N", 0.6667, 0.1667, 0.4425], ["N", 0.8333, 0.5, 0.4425], ["N", 0.0, 0.8333, 0.4425], ["N", 1.0, 0.3333, 0.4425], ["Ga", 0.1667, 0.6667, 0.4036], ["Ga", 0.3333, 1.0, 0.4036], ["Ga", 0.1667, 0.1667, 0.4036], ["Ga", 0.3333, 0.5, 0.4036], ["Ga", 0.5, 0.8333, 0.4036], ["Ga", 0.5, 0.3333, 0.4036], ["Ga", 0.6667, 0.6667, 0.4036], ["Ga", 0.8333, 1.0, 0.4036], ["Ga", 0.6667, 0.1667, 0.4036], ["Ga", 0.8333, 0.5, 0.4036], ["Ga", 0.0, 0.8333, 0.4036], ["Ga", 1.0, 0.3333, 0.4036], ["N", 0.0, 0.5, 0.3908], ["N", 0.1667, 0.8333, 0.3908], ["N", 0.0, 0.0, 0.3908], ["N", 0.1667, 0.3333, 0.3908], ["N", 0.3333, 0.6667, 0.3908], ["N", 0.3333, 0.1667, 0.3908], ["N", 0.5, 0.5, 0.3908], ["N", 0.6667, 0.8333, 0.3908], ["N", 0.5, 0.0, 0.3908], ["N", 0.6667, 0.3333, 0.3908], ["N", 0.8333, 0.6667, 0.3908], ["N", 0.8333, 0.1667, 0.3908], ["Ga", 0.0, 0.5, 0.3518], ["Ga", 0.1667, 0.8333, 0.3518], ["Ga", 0.0, 0.0, 0.3518], ["Ga", 0.1667, 0.3333, 0.3518], ["Ga", 0.3333, 0.6667, 0.3518], ["Ga", 0.3333, 0.1667, 0.3518], ["Ga", 0.5, 0.5, 0.3518], ["Ga", 0.6667, 0.8333, 0.3518], ["Ga", 0.5, 0.0, 0.3518], ["Ga", 0.6667, 0.3333, 0.3518], ["Ga", 0.8333, 0.6667, 0.3518], ["Ga", 0.8333, 0.1667, 0.3518], ["N", 0.1667, 0.6667, 0.3391], ["N", 0.3333, 1.0, 0.3391], ["N", 0.1667, 0.1667, 0.3391], ["N", 0.3333, 0.5, 0.3391], ["N", 0.5, 0.8333, 0.3391], ["N", 0.5, 0.3333, 0.3391], ["N", 0.6667, 0.6667, 0.3391], ["N", 0.8333, 1.0, 0.3391], ["N", 0.6667, 0.1667, 0.3391], ["N", 0.8333, 0.5, 0.3391], ["N", 0.0, 0.8333, 0.3391], ["N", 1.0, 0.3333, 0.3391], ["H", 0.3333, 1.0, 0.3188], ["H", 0.1667, 0.1667, 0.3188], ["H", 0.3333, 0.5, 0.3188], ["H", 0.5, 0.8333, 0.3188], ["H", 0.6667, 0.6667, 0.3188], ["H", 0.6667, 0.1667, 0.3188], ["H", 0.8333, 0.5, 0.3188], ["H", 0.0, 0.8333, 0.3188], ["H", 1.0, 0.3333, 0.3188], ["Ga", 0.9998, 0.4995, 0.9984], ["Ga", 0.1658, 0.8368, 0.0012], ["Ga", 0.997, 0.9992, 0.0012], ["Ga", 0.1643, 0.332, 0.0009], ["Ga", 0.3342, 0.672, 0.0002], ["Ga", 0.332, 0.1673, 0.9995], ["Ga", 0.4984, 0.502, 0.9999], ["Ga", 0.6648, 0.8359, 0.9983], ["Ga", 0.5029, 0.0025, 0.0016], ["Ga", 0.6696, 0.3348, 0.0019], ["Ga", 0.8374, 0.6695, 0.9998], ["Ga", 0.8338, 0.1669, 0.0005], ["N", 0.1647, 0.6676, 0.0121], ["N", 0.3355, 0.0037, 0.0128], ["N", 0.1654, 0.1655, 0.0131], ["N", 0.3314, 0.5026, 0.0126], ["N", 0.501, 0.8347, 0.0136], ["N", 0.5003, 0.3354, 0.0122], ["N", 0.6671, 0.6685, 0.011], ["N", 0.8304, 0.9991, 0.0132], ["N", 0.6687, 0.1682, 0.0141], ["N", 0.8362, 0.5028, 0.0131], ["N", 0.9986, 0.8347, 0.0141], ["N", 0.9999, 0.3348, 0.0129], ["Ga", 0.166, 0.6662, 0.0513], ["Ga", 0.3339, 0.0009, 0.0517], ["Ga", 0.1664, 0.1662, 0.0518], ["Ga", 0.3331, 0.5006, 0.0516], ["Ga", 0.5007, 0.8334, 0.0518], ["Ga", 0.5, 0.3336, 0.0515], ["Ga", 0.6672, 0.6675, 0.0508], ["Ga", 0.8325, 0.9996, 0.0517], ["Ga", 0.6674, 0.1667, 0.0523], ["Ga", 0.8346, 0.5009, 0.0516], ["Ga", 0.9995, 0.8333, 0.0522], ["Ga", 0.9998, 0.3338, 0.0516], ["N", 0.0, 0.5, 0.0645], ["N", 0.1667, 0.8333, 0.0645], ["N", 0.0, 0.0, 0.0645], ["N", 0.1667, 0.3333, 0.0645], ["N", 0.3333, 0.6667, 0.0645], ["N", 0.3333, 0.1667, 0.0645], ["N", 0.5, 0.5, 0.0645], ["N", 0.6667, 0.8333, 0.0645], ["N", 0.5, 0.0, 0.0645], ["N", 0.6667, 0.3333, 0.0645], ["N", 0.8333, 0.6667, 0.0645], ["N", 0.8333, 0.1667, 0.0645], ["Ga", 0.0, 0.5, 0.1034], ["Ga", 0.1667, 0.8333, 0.1034], ["Ga", 0.0, 0.0, 0.1034], ["Ga", 0.1667, 0.3333, 0.1034], ["Ga", 0.3333, 0.6667, 0.1034], ["Ga", 0.3333, 0.1667, 0.1034], ["Ga", 0.5, 0.5, 0.1034], ["Ga", 0.6667, 0.8333, 0.1034], ["Ga", 0.5, 0.0, 0.1034], ["Ga", 0.6667, 0.3333, 0.1034], ["Ga", 0.8333, 0.6667, 0.1034], ["Ga", 0.8333, 0.1667, 0.1034], ["N", 0.1667, 0.6667, 0.1162], ["N", 0.3333, 1.0, 0.1162], ["N", 0.1667, 0.1667, 0.1162], ["N", 0.3333, 0.5, 0.1162], ["N", 0.5, 0.8333, 0.1162], ["N", 0.5, 0.3333, 0.1162], ["N", 0.6667, 0.6667, 0.1162], ["N", 0.8333, 1.0, 0.1162], ["N", 0.6667, 0.1667, 0.1162], ["N", 0.8333, 0.5, 0.1162], ["N", 0.0, 0.8333, 0.1162], ["N", 1.0, 0.3333, 0.1162], ["Ga", 0.1667, 0.6667, 0.1552], ["Ga", 0.3333, 1.0, 0.1552], ["Ga", 0.1667, 0.1667, 0.1552], ["Ga", 0.3333, 0.5, 0.1552], ["Ga", 0.5, 0.8333, 0.1552], ["Ga", 0.5, 0.3333, 0.1552], ["Ga", 0.6667, 0.6667, 0.1552], ["Ga", 0.8333, 1.0, 0.1552], ["Ga", 0.6667, 0.1667, 0.1552], ["Ga", 0.8333, 0.5, 0.1552], ["Ga", 0.0, 0.8333, 0.1552], ["Ga", 1.0, 0.3333, 0.1552], ["N", 0.0, 0.5, 0.1679], ["N", 0.1667, 0.8333, 0.1679], ["N", 0.0, 0.0, 0.1679], ["N", 0.1667, 0.3333, 0.1679], ["N", 0.3333, 0.6667, 0.1679], ["N", 0.3333, 0.1667, 0.1679], ["N", 0.5, 0.5, 0.1679], ["N", 0.6667, 0.8333, 0.1679], ["N", 0.5, 0.0, 0.1679], ["N", 0.6667, 0.3333, 0.1679], ["N", 0.8333, 0.6667, 0.1679], ["N", 0.8333, 0.1667, 0.1679], ["Ga", 0.0, 0.5, 0.2069], ["Ga", 0.1667, 0.8333, 0.2069], ["Ga", 0.0, 0.0, 0.2069], ["Ga", 0.1667, 0.3333, 0.2069], ["Ga", 0.3333, 0.6667, 0.2069], ["Ga", 0.3333, 0.1667, 0.2069], ["Ga", 0.5, 0.5, 0.2069], ["Ga", 0.6667, 0.8333, 0.2069], ["Ga", 0.5, 0.0, 0.2069], ["Ga", 0.6667, 0.3333, 0.2069], ["Ga", 0.8333, 0.6667, 0.2069], ["Ga", 0.8333, 0.1667, 0.2069], ["N", 0.1667, 0.6667, 0.2196], ["N", 0.3333, 1.0, 0.2196], ["N", 0.1667, 0.1667, 0.2196], ["N", 0.3333, 0.5, 0.2196], ["N", 0.5, 0.8333, 0.2196], ["N", 0.5, 0.3333, 0.2196], ["N", 0.6667, 0.6667, 0.2196], ["N", 0.8333, 1.0, 0.2196], ["N", 0.6667, 0.1667, 0.2196], ["N", 0.8333, 0.5, 0.2196], ["N", 0.0, 0.8333, 0.2196], ["N", 1.0, 0.3333, 0.2196], ["H", 0.3333, 1.0, 0.2399], ["H", 0.1667, 0.1667, 0.2399], ["H", 0.3333, 0.5, 0.2399], ["H", 0.5, 0.8333, 0.2399], ["H", 0.6667, 0.6667, 0.2399], ["H", 0.6667, 0.1667, 0.2399], ["H", 0.8333, 0.5, 0.2399], ["H", 0.0, 0.8333, 0.2399], ["H", 1.0, 0.3333, 0.2399], ["O", 0.1727, 0.0921, 0.6902], ["O", 0.7138, 0.1851, 0.7846], ["Hf", 0.4734, 0.5268, 0.8402], ["Nb", 0.2912, 0.9971, 0.6164], ["O", 0.9999, 0.0469, 0.5956], ["Nb", 0.4646, 0.2042, 0.8419], ["O", 0.4574, 0.494, 0.9633], ["O", 0.1318, 0.9742, 0.6328], ["O", 0.4517, 0.8634, 0.7855], ["O", 0.2383, 0.4203, 0.9192], ["O", 0.9146, 0.5822, 0.6385], ["Nb", 0.6696, 0.0193, 0.6132], ["O", 0.6585, 0.3308, 0.8237], ["O", 0.8813, 0.8531, 0.6462], ["O", 0.1743, 0.3489, 0.5944], ["O", 0.0708, 0.4901, 0.9048], ["O", 0.9094, 0.3245, 0.6526], ["O", 0.3778, 0.1891, 0.6447], ["O", 0.649, 0.4799, 0.9333], ["Nb", 0.5195, 0.053, 0.7808], ["O", 0.3641, 0.6508, 0.5949], ["O", 0.8599, 0.8584, 0.9215], ["O", 0.3549, 0.7249, 0.9646], ["O", 0.8338, 0.3218, 0.9241], ["O", 0.3406, 0.0699, 0.8663], ["Hf", 0.8437, 0.3928, 0.6211], ["O", 0.9713, 0.2164, 0.6942], ["Nb", 0.3115, 0.5652, 0.7167], ["Nb", 0.2932, 0.2454, 0.6761], ["Nb", 0.0171, 0.6542, 0.8809], ["O", 0.1601, 0.0041, 0.9194], ["O", 0.617, 0.0392, 0.6483], ["O", 0.0152, 0.6995, 0.9215], ["Hf", 0.0903, 0.385, 0.6733], ["O", 0.6726, 0.8721, 0.5965], ["O", 0.6795, 0.3871, 0.5948], ["O", 0.6186, 0.7537, 0.7638], ["O", 0.6339, 0.2951, 0.6397], ["Nb", 0.515, 0.3614, 0.621], ["Nb", 0.473, 0.8471, 0.939], ["O", 0.4571, 0.2444, 0.6941], ["O", 0.6796, 0.5966, 0.8289], ["O", 0.5821, 0.0287, 0.7408], ["Nb", 0.0045, 0.0464, 0.6321], ["O", 0.3935, 0.4142, 0.6403], ["Hf", 0.0309, 0.3489, 0.9354], ["Hf", 0.7939, 0.1246, 0.6765], ["O", 0.9985, 0.4839, 0.9615], ["O", 0.6752, 0.2017, 0.6913], ["Nb", 0.0284, 0.86, 0.9405], ["O", 0.4505, 0.7003, 0.6951], ["Nb", 0.2654, 0.5765, 0.893], ["O", 0.4382, 0.611, 0.8087], ["O", 0.4323, 0.9843, 0.6977], ["O", 0.9835, 0.389, 0.7576], ["Nb", 0.3058, 0.4891, 0.6153], ["Nb", 0.832, 0.6851, 0.6292], ["Nb", 0.6764, 0.18, 0.9422], ["O", 0.6508, 0.5496, 0.6354], ["Nb", 0.7872, 0.5143, 0.8235], ["O", 0.1543, 0.875, 0.9662], ["Hf", 0.3524, 0.0782, 0.9057], ["O", 0.8416, 0.1641, 0.9636], ["O", 0.8739, 0.6723, 0.9638], ["O", 0.8599, 0.5279, 0.7889], ["O", 0.9826, 0.4788, 0.5939], ["O", 0.9624, 0.1526, 0.921], ["O", 0.2777, 0.3973, 0.6935], ["O", 0.3623, 0.9485, 0.6441], ["O", 0.141, 0.5278, 0.7028], ["O", 0.7024, 0.3296, 0.9659], ["O", 0.8007, 0.1882, 0.5965], ["Hf", 0.5489, 0.1862, 0.7234], ["O", 0.325, 0.1999, 0.9634], ["O", 0.3449, 0.517, 0.751], ["O", 0.964, 0.9735, 0.9647], ["O", 0.3756, 0.7473, 0.7386], ["O", 0.5644, 0.5458, 0.8784], ["O", 0.2013, 0.8516, 0.5929], ["O", 0.51, 0.0086, 0.5959], ["O", 0.4287, 0.7076, 0.9117], ["O", 0.1274, 0.2214, 0.6496], ["O", 0.6862, 0.9496, 0.6983], ["O", 0.7126, 0.3529, 0.7386], ["O", 0.583, 0.2929, 0.8715], ["O", 0.3732, 0.9174, 0.9207], ["Nb", 0.4499, 0.6883, 0.7737], ["Nb", 0.8259, 0.3663, 0.7676], ["O", 0.4396, 0.1299, 0.7587], ["O", 0.8517, 0.7154, 0.5932], ["O", 0.2111, 0.699, 0.8768], ["O", 0.3957, 0.2928, 0.911], ["O", 0.5519, 0.1893, 0.9193], ["Nb", 0.5111, 0.8855, 0.7128], ["Hf", 0.5059, 0.1276, 0.6641], ["Hf", 0.849, 0.5165, 0.9385], ["O", 0.6669, 0.006, 0.9238], ["O", 0.84, 0.0567, 0.6402], ["O", 0.3164, 0.5191, 0.8627], ["O", 0.3776, 0.1777, 0.5953], ["O", 0.4707, 0.4643, 0.5936], ["O", 0.4509, 0.0808, 0.8141], ["Nb", 0.6086, 0.4334, 0.8977], ["O", 0.21, 0.5121, 0.6427], ["O", 0.16, 0.3226, 0.9639], ["O", 0.8121, 0.5196, 0.8958], ["Nb", 0.8303, 0.9892, 0.9379], ["O", 0.6549, 0.8551, 0.9617], ["Nb", 0.3324, 0.3468, 0.9436], ["O", 0.929, 0.5491, 0.8476], ["O", 0.5305, 0.0231, 0.9651], ["O", 0.3986, 0.3243, 0.8331], ["O", 0.0295, 0.8083, 0.8716]]}, "structure_after_r2scan": {"lattice_angstrom": [[9.567, 5.524, 0.0], [-9.567, 5.524, 0.0], [0.0, 0.0, 50.217]], "sites_fractional": [["Ga", 0.9983, 0.4952, 0.5594], ["Ga", 0.1671, 0.8282, 0.5565], ["Ga", 0.999, 0.0008, 0.5591], ["Ga", 0.1658, 0.3303, 0.5574], ["Ga", 0.334, 0.6615, 0.5597], ["Ga", 0.3388, 0.1666, 0.5587], ["Ga", 0.4968, 0.4933, 0.5587], ["Ga", 0.6643, 0.8307, 0.5587], ["Ga", 0.4987, 0.9984, 0.5589], ["Ga", 0.6681, 0.3375, 0.5592], ["Ga", 0.8344, 0.6661, 0.5583], ["Ga", 0.8318, 0.1682, 0.5589], ["N", 0.1665, 0.6596, 0.546], ["N", 0.3345, 0.9989, 0.5454], ["N", 0.1693, 0.1636, 0.5465], ["N", 0.3332, 0.4966, 0.5451], ["N", 0.4979, 0.831, 0.5463], ["N", 0.5012, 0.3311, 0.5452], ["N", 0.6645, 0.6641, 0.5469], ["N", 0.8314, 0.9998, 0.5464], ["N", 0.6651, 0.1676, 0.5464], ["N", 0.8349, 0.5014, 0.5456], ["N", 0.0011, 0.835, 0.5463], ["N", 0.9983, 0.3283, 0.5456], ["Ga", 0.1668, 0.6647, 0.5072], ["Ga", 0.3343, 0.0006, 0.5069], ["Ga", 0.1674, 0.1662, 0.5073], ["Ga", 0.3336, 0.4999, 0.5069], ["Ga", 0.4992, 0.8329, 0.5074], ["Ga", 0.5004, 0.3331, 0.5069], ["Ga", 0.666, 0.6661, 0.5074], ["Ga", 0.8331, 0.0004, 0.5074], ["Ga", 0.6663, 0.1671, 0.5074], ["Ga", 0.8336, 0.5, 0.5072], ["Ga", 1.0, 0.8339, 0.5071], ["Ga", 0.9996, 0.3327, 0.507], ["N", 0.0, 0.5, 0.4943], ["N", 0.1667, 0.8333, 0.4943], ["N", 0.0, 0.0, 0.4943], ["N", 0.1667, 0.3333, 0.4943], ["N", 0.3333, 0.6667, 0.4943], ["N", 0.3333, 0.1667, 0.4943], ["N", 0.5, 0.5, 0.4943], ["N", 0.6667, 0.8333, 0.4943], ["N", 0.5, 0.0, 0.4943], ["N", 0.6667, 0.3333, 0.4943], ["N", 0.8333, 0.6667, 0.4943], ["N", 0.8333, 0.1667, 0.4943], ["Ga", 0.0, 0.5, 0.4553], ["Ga", 0.1667, 0.8333, 0.4553], ["Ga", 0.0, 0.0, 0.4553], ["Ga", 0.1667, 0.3333, 0.4553], ["Ga", 0.3333, 0.6667, 0.4553], ["Ga", 0.3333, 0.1667, 0.4553], ["Ga", 0.5, 0.5, 0.4553], ["Ga", 0.6667, 0.8333, 0.4553], ["Ga", 0.5, 0.0, 0.4553], ["Ga", 0.6667, 0.3333, 0.4553], ["Ga", 0.8333, 0.6667, 0.4553], ["Ga", 0.8333, 0.1667, 0.4553], ["N", 0.1667, 0.6667, 0.4425], ["N", 0.3333, 1.0, 0.4425], ["N", 0.1667, 0.1667, 0.4425], ["N", 0.3333, 0.5, 0.4425], ["N", 0.5, 0.8333, 0.4425], ["N", 0.5, 0.3333, 0.4425], ["N", 0.6667, 0.6667, 0.4425], ["N", 0.8333, 1.0, 0.4425], ["N", 0.6667, 0.1667, 0.4425], ["N", 0.8333, 0.5, 0.4425], ["N", 0.0, 0.8333, 0.4425], ["N", 1.0, 0.3333, 0.4425], ["Ga", 0.1667, 0.6667, 0.4036], ["Ga", 0.3333, 1.0, 0.4036], ["Ga", 0.1667, 0.1667, 0.4036], ["Ga", 0.3333, 0.5, 0.4036], ["Ga", 0.5, 0.8333, 0.4036], ["Ga", 0.5, 0.3333, 0.4036], ["Ga", 0.6667, 0.6667, 0.4036], ["Ga", 0.8333, 1.0, 0.4036], ["Ga", 0.6667, 0.1667, 0.4036], ["Ga", 0.8333, 0.5, 0.4036], ["Ga", 0.0, 0.8333, 0.4036], ["Ga", 1.0, 0.3333, 0.4036], ["N", 0.0, 0.5, 0.3908], ["N", 0.1667, 0.8333, 0.3908], ["N", 0.0, 0.0, 0.3908], ["N", 0.1667, 0.3333, 0.3908], ["N", 0.3333, 0.6667, 0.3908], ["N", 0.3333, 0.1667, 0.3908], ["N", 0.5, 0.5, 0.3908], ["N", 0.6667, 0.8333, 0.3908], ["N", 0.5, 0.0, 0.3908], ["N", 0.6667, 0.3333, 0.3908], ["N", 0.8333, 0.6667, 0.3908], ["N", 0.8333, 0.1667, 0.3908], ["Ga", 0.0, 0.5, 0.3518], ["Ga", 0.1667, 0.8333, 0.3518], ["Ga", 0.0, 0.0, 0.3518], ["Ga", 0.1667, 0.3333, 0.3518], ["Ga", 0.3333, 0.6667, 0.3518], ["Ga", 0.3333, 0.1667, 0.3518], ["Ga", 0.5, 0.5, 0.3518], ["Ga", 0.6667, 0.8333, 0.3518], ["Ga", 0.5, 0.0, 0.3518], ["Ga", 0.6667, 0.3333, 0.3518], ["Ga", 0.8333, 0.6667, 0.3518], ["Ga", 0.8333, 0.1667, 0.3518], ["N", 0.1667, 0.6667, 0.3391], ["N", 0.3333, 1.0, 0.3391], ["N", 0.1667, 0.1667, 0.3391], ["N", 0.3333, 0.5, 0.3391], ["N", 0.5, 0.8333, 0.3391], ["N", 0.5, 0.3333, 0.3391], ["N", 0.6667, 0.6667, 0.3391], ["N", 0.8333, 1.0, 0.3391], ["N", 0.6667, 0.1667, 0.3391], ["N", 0.8333, 0.5, 0.3391], ["N", 0.0, 0.8333, 0.3391], ["N", 1.0, 0.3333, 0.3391], ["H", 0.3333, 1.0, 0.3188], ["H", 0.1667, 0.1667, 0.3188], ["H", 0.3333, 0.5, 0.3188], ["H", 0.5, 0.8333, 0.3188], ["H", 0.6667, 0.6667, 0.3188], ["H", 0.6667, 0.1667, 0.3188], ["H", 0.8333, 0.5, 0.3188], ["H", 0.0, 0.8333, 0.3188], ["H", 1.0, 0.3333, 0.3188], ["Ga", 0.0015, 0.5001, 0.9984], ["Ga", 0.1667, 0.8377, 0.001], ["Ga", 0.9981, 0.9996, 0.001], ["Ga", 0.1662, 0.3332, 0.0007], ["Ga", 0.3354, 0.6733, 0.0002], ["Ga", 0.3329, 0.1686, 0.9994], ["Ga", 0.4994, 0.5028, 0.0], ["Ga", 0.6656, 0.8368, 0.9983], ["Ga", 0.5048, 0.0045, 0.0012], ["Ga", 0.6705, 0.3346, 0.0011], ["Ga", 0.8382, 0.6698, 0.9996], ["Ga", 0.8348, 0.1676, 0.0002], ["N", 0.166, 0.6688, 0.012], ["N", 0.3369, 0.0048, 0.0124], ["N", 0.1664, 0.1665, 0.0129], ["N", 0.3327, 0.5038, 0.0125], ["N", 0.5024, 0.8366, 0.0134], ["N", 0.5019, 0.3361, 0.012], ["N", 0.6682, 0.6696, 0.011], ["N", 0.8315, 0.9998, 0.0129], ["N", 0.6705, 0.1695, 0.0138], ["N", 0.8369, 0.5026, 0.0126], ["N", 0.9996, 0.8353, 0.0139], ["N", 0.0011, 0.3351, 0.0127], ["Ga", 0.1661, 0.6664, 0.0512], ["Ga", 0.334, 0.001, 0.0516], ["Ga", 0.1665, 0.1663, 0.0517], ["Ga", 0.3331, 0.5007, 0.0516], ["Ga", 0.5008, 0.8338, 0.0518], ["Ga", 0.5003, 0.3336, 0.0514], ["Ga", 0.6674, 0.6677, 0.0509], ["Ga", 0.8326, 0.9997, 0.0516], ["Ga", 0.6675, 0.167, 0.0521], ["Ga", 0.8345, 0.5007, 0.0514], ["Ga", 0.9996, 0.8334, 0.0521], ["Ga", 0.9999, 0.3337, 0.0515], ["N", 0.0, 0.5, 0.0645], ["N", 0.1667, 0.8333, 0.0645], ["N", 0.0, 0.0, 0.0645], ["N", 0.1667, 0.3333, 0.0645], ["N", 0.3333, 0.6667, 0.0645], ["N", 0.3333, 0.1667, 0.0645], ["N", 0.5, 0.5, 0.0645], ["N", 0.6667, 0.8333, 0.0645], ["N", 0.5, 0.0, 0.0645], ["N", 0.6667, 0.3333, 0.0645], ["N", 0.8333, 0.6667, 0.0645], ["N", 0.8333, 0.1667, 0.0645], ["Ga", 0.0, 0.5, 0.1034], ["Ga", 0.1667, 0.8333, 0.1034], ["Ga", 0.0, 0.0, 0.1034], ["Ga", 0.1667, 0.3333, 0.1034], ["Ga", 0.3333, 0.6667, 0.1034], ["Ga", 0.3333, 0.1667, 0.1034], ["Ga", 0.5, 0.5, 0.1034], ["Ga", 0.6667, 0.8333, 0.1034], ["Ga", 0.5, 0.0, 0.1034], ["Ga", 0.6667, 0.3333, 0.1034], ["Ga", 0.8333, 0.6667, 0.1034], ["Ga", 0.8333, 0.1667, 0.1034], ["N", 0.1667, 0.6667, 0.1162], ["N", 0.3333, 1.0, 0.1162], ["N", 0.1667, 0.1667, 0.1162], ["N", 0.3333, 0.5, 0.1162], ["N", 0.5, 0.8333, 0.1162], ["N", 0.5, 0.3333, 0.1162], ["N", 0.6667, 0.6667, 0.1162], ["N", 0.8333, 1.0, 0.1162], ["N", 0.6667, 0.1667, 0.1162], ["N", 0.8333, 0.5, 0.1162], ["N", 0.0, 0.8333, 0.1162], ["N", 1.0, 0.3333, 0.1162], ["Ga", 0.1667, 0.6667, 0.1552], ["Ga", 0.3333, 1.0, 0.1552], ["Ga", 0.1667, 0.1667, 0.1552], ["Ga", 0.3333, 0.5, 0.1552], ["Ga", 0.5, 0.8333, 0.1552], ["Ga", 0.5, 0.3333, 0.1552], ["Ga", 0.6667, 0.6667, 0.1552], ["Ga", 0.8333, 1.0, 0.1552], ["Ga", 0.6667, 0.1667, 0.1552], ["Ga", 0.8333, 0.5, 0.1552], ["Ga", 0.0, 0.8333, 0.1552], ["Ga", 1.0, 0.3333, 0.1552], ["N", 0.0, 0.5, 0.1679], ["N", 0.1667, 0.8333, 0.1679], ["N", 0.0, 0.0, 0.1679], ["N", 0.1667, 0.3333, 0.1679], ["N", 0.3333, 0.6667, 0.1679], ["N", 0.3333, 0.1667, 0.1679], ["N", 0.5, 0.5, 0.1679], ["N", 0.6667, 0.8333, 0.1679], ["N", 0.5, 0.0, 0.1679], ["N", 0.6667, 0.3333, 0.1679], ["N", 0.8333, 0.6667, 0.1679], ["N", 0.8333, 0.1667, 0.1679], ["Ga", 0.0, 0.5, 0.2069], ["Ga", 0.1667, 0.8333, 0.2069], ["Ga", 0.0, 0.0, 0.2069], ["Ga", 0.1667, 0.3333, 0.2069], ["Ga", 0.3333, 0.6667, 0.2069], ["Ga", 0.3333, 0.1667, 0.2069], ["Ga", 0.5, 0.5, 0.2069], ["Ga", 0.6667, 0.8333, 0.2069], ["Ga", 0.5, 0.0, 0.2069], ["Ga", 0.6667, 0.3333, 0.2069], ["Ga", 0.8333, 0.6667, 0.2069], ["Ga", 0.8333, 0.1667, 0.2069], ["N", 0.1667, 0.6667, 0.2196], ["N", 0.3333, 1.0, 0.2196], ["N", 0.1667, 0.1667, 0.2196], ["N", 0.3333, 0.5, 0.2196], ["N", 0.5, 0.8333, 0.2196], ["N", 0.5, 0.3333, 0.2196], ["N", 0.6667, 0.6667, 0.2196], ["N", 0.8333, 1.0, 0.2196], ["N", 0.6667, 0.1667, 0.2196], ["N", 0.8333, 0.5, 0.2196], ["N", 0.0, 0.8333, 0.2196], ["N", 1.0, 0.3333, 0.2196], ["H", 0.3333, 1.0, 0.2399], ["H", 0.1667, 0.1667, 0.2399], ["H", 0.3333, 0.5, 0.2399], ["H", 0.5, 0.8333, 0.2399], ["H", 0.6667, 0.6667, 0.2399], ["H", 0.6667, 0.1667, 0.2399], ["H", 0.8333, 0.5, 0.2399], ["H", 0.0, 0.8333, 0.2399], ["H", 1.0, 0.3333, 0.2399], ["O", 0.1446, 0.0429, 0.6882], ["O", 0.6613, 0.1003, 0.7874], ["Hf", 0.4697, 0.5041, 0.8381], ["Nb", 0.2914, 0.971, 0.6158], ["O", 0.9866, 0.0238, 0.5955], ["Nb", 0.4684, 0.1881, 0.8382], ["O", 0.4626, 0.4939, 0.9634], ["O", 0.1242, 0.9454, 0.6295], ["O", 0.3939, 0.7936, 0.786], ["O", 0.2475, 0.4221, 0.9188], ["O", 0.9011, 0.5484, 0.6399], ["Nb", 0.6649, 0.9955, 0.6136], ["O", 0.6456, 0.2791, 0.8153], ["O", 0.8771, 0.8225, 0.6477], ["O", 0.1672, 0.3298, 0.5941], ["O", 0.0785, 0.4866, 0.9039], ["O", 0.8908, 0.282, 0.6515], ["O", 0.3668, 0.1537, 0.6458], ["O", 0.6454, 0.4755, 0.9319], ["Nb", 0.4708, 0.9867, 0.7815], ["O", 0.3543, 0.6299, 0.5952], ["O", 0.8625, 0.8591, 0.9214], ["O", 0.3592, 0.7236, 0.9645], ["O", 0.8405, 0.3213, 0.9245], ["O", 0.3754, 0.0798, 0.8684], ["Hf", 0.8313, 0.3629, 0.6213], ["O", 0.9554, 0.1727, 0.693], ["Nb", 0.2793, 0.5184, 0.716], ["Nb", 0.2746, 0.1993, 0.6771], ["Nb", 0.0172, 0.6394, 0.8808], ["O", 0.1593, 0.9959, 0.9182], ["O", 0.6034, 0.0044, 0.6485], ["O", 0.0142, 0.6946, 0.9214], ["Hf", 0.072, 0.3384, 0.6709], ["O", 0.6615, 0.8489, 0.5958], ["O", 0.6704, 0.3614, 0.5956], ["O", 0.5694, 0.7403, 0.7503], ["O", 0.6192, 0.261, 0.6404], ["Nb", 0.5033, 0.3303, 0.6221], ["Nb", 0.4811, 0.8431, 0.9391], ["O", 0.429, 0.1845, 0.6962], ["O", 0.6741, 0.5639, 0.83], ["O", 0.5574, 0.9761, 0.7435], ["Nb", 0.9937, 0.0117, 0.6318], ["O", 0.3789, 0.3775, 0.6401], ["Hf", 0.0382, 0.3521, 0.9351], ["Hf", 0.7754, 0.0801, 0.677], ["O", 0.0002, 0.4833, 0.9615], ["O", 0.6619, 0.1621, 0.6929], ["Nb", 0.0291, 0.8554, 0.9399], ["O", 0.4338, 0.6484, 0.6969], ["Nb", 0.2742, 0.5753, 0.8916], ["O", 0.4483, 0.5803, 0.804], ["O", 0.4339, 0.9338, 0.6987], ["O", 0.9259, 0.3163, 0.7668], ["Nb", 0.301, 0.4669, 0.615], ["Nb", 0.8216, 0.6535, 0.6304], ["Nb", 0.678, 0.1766, 0.9406], ["O", 0.6389, 0.5197, 0.6364], ["Nb", 0.7684, 0.4662, 0.8287], ["O", 0.155, 0.8709, 0.9658], ["Hf", 0.3578, 0.0767, 0.907], ["O", 0.8414, 0.1625, 0.9633], ["O", 0.8707, 0.6709, 0.9636], ["O", 0.845, 0.4888, 0.795], ["O", 0.9712, 0.4555, 0.5942], ["O", 0.9693, 0.1549, 0.921], ["O", 0.2561, 0.3492, 0.6937], ["O", 0.3482, 0.9148, 0.6446], ["O", 0.113, 0.4788, 0.7002], ["O", 0.7001, 0.3265, 0.9649], ["O", 0.7929, 0.1646, 0.5965], ["Hf", 0.5274, 0.1289, 0.7254], ["O", 0.3264, 0.1983, 0.963], ["O", 0.3167, 0.4672, 0.7507], ["O", 0.9678, 0.9748, 0.9645], ["O", 0.3194, 0.6867, 0.7372], ["O", 0.5553, 0.5241, 0.8782], ["O", 0.203, 0.8275, 0.5919], ["O", 0.5035, 0.9928, 0.5966], ["O", 0.4351, 0.7084, 0.9114], ["O", 0.1158, 0.186, 0.6489], ["O", 0.6751, 0.9041, 0.6984], ["O", 0.6717, 0.2917, 0.7458], ["O", 0.6215, 0.3247, 0.8619], ["O", 0.3879, 0.9239, 0.9218], ["Nb", 0.4163, 0.6429, 0.77], ["Nb", 0.7711, 0.3014, 0.7768], ["O", 0.3964, 0.0625, 0.7582], ["O", 0.8451, 0.6876, 0.5946], ["O", 0.2179, 0.6976, 0.8773], ["O", 0.3946, 0.2842, 0.9108], ["O", 0.5709, 0.2053, 0.9145], ["Nb", 0.507, 0.831, 0.7162], ["Hf", 0.4926, 0.0881, 0.6657], ["Hf", 0.8453, 0.513, 0.9388], ["O", 0.6737, 0.0075, 0.9232], ["O", 0.8243, 0.0181, 0.6395], ["O", 0.3229, 0.5195, 0.8607], ["O", 0.3707, 0.1585, 0.5958], ["O", 0.4649, 0.4458, 0.5943], ["O", 0.4122, 0.0381, 0.8144], ["Nb", 0.6089, 0.4181, 0.8966], ["O", 0.2024, 0.481, 0.6429], ["O", 0.1659, 0.3256, 0.9637], ["O", 0.8131, 0.5092, 0.8968], ["Nb", 0.8379, 0.9927, 0.9379], ["O", 0.6556, 0.8559, 0.9615], ["Nb", 0.3384, 0.3483, 0.9433], ["O", 0.9262, 0.5176, 0.8502], ["O", 0.5371, 0.0289, 0.9648], ["O", 0.3911, 0.301, 0.8312], ["O", 0.0205, 0.7873, 0.8701]]}, "definitions": "The barrier for holes is the channel's valence edge less the insulator's, and that for electrons is the insulator's conduction edge less the channel's. By our own rule, the glass's valence edge passes over one filled level for every 20 anions, which in oxides usually puts it 0.2 to 0.7 eV under the highest, and with nitrogen can put it further. Its conduction edge passes over up to as many empty levels that are spread over fewer than ten atoms.", "run_times": ["r²SCAN and HSE06 on the channel's crystal (4 atoms): 11 s on 16 vCPUs (Intel Xeon).", "melt, quench and vibrations of the glass with PET-MAD, 6 runs (97 atoms): 1,146 to 1,656 s each on 4 vCPUs (Intel Xeon).", "r²SCAN relaxation of the glass in the DFT code, 6 runs (97 atoms): 334 to 784 s each on 16 vCPUs (AMD EPYC).", "levels of the glass in the DFT code, once with HSE06 and twice with dielectric-dependent PBE0, 6 runs (97 atoms): 303 to 665 s each on 16 vCPUs (AMD EPYC, Intel Xeon).", "melt and quench of the insulator on the channel with PET-MAD, 10 runs (281 atoms): 1,244 to 2,333 s each on 16 vCPUs (AMD EPYC).", "r²SCAN relaxation of the stack in the DFT code, 10 runs (371 atoms): 464 to 2,233 s each on 16 vCPUs (AMD EPYC, Intel Xeon)."]}